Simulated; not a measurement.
{"formula": "YScSn2", "space_group": "Pmc2_1", "property": "Bader charges", "method": {"name": "r²SCAN, with Bader's analysis of the density", "program": "our DFT code", "known_error": "In our tests on over 100 crystals, our DFT code's and VASP's mean charges of an element differed by 0.01 e in the median, and by about 0.3 e at most, in perchlorates, where our DFT code's match a calculation with all the electrons."}, "notes": ["A Bader charge is not an oxidation state: in a salt it's usually smaller, and in an alloy it also counts how the atoms share the space.", "Our own script averages the atoms' charges, and gives any maximum of the density on a bond between two like atoms of a non-metal or metalloid to those atoms.", "Electrons between the atoms, as in an electride, count as an atom's unless the density has a maximum there.", "The values leave out spin–orbit coupling."], "values": {"mean_charges_e": {"Y": 1.52, "Sc": 1.43, "Sn": -1.47}, "mean_basin_volumes_Å3": {"Y": 17.6, "Sc": 14.3, "Sn": 35.5}}, "structure": {"cell": {"a": 4.189, "b": 5.981, "c": 8.218}, "sites": [["Y", "2a", 0, 0.1239, 0], ["Sc", "2b", 0.5, 0.3783, 0.365], ["Sn", "2a", 0, 0.4091, 0.6362], ["Sn", "2b", 0.5, 0.0878, 0.7292]], "relaxed_in": "r²SCAN", "starting_structure": "a calculated one from the Alexandria database"}, "ground_state": {"method": "r²SCAN", "program": "our DFT code", "energy_above_hull_meV_per_atom": 85, "magnetic_order": "none"}, "run_times": {"this_property": ["Our DFT code, r²SCAN single point with Bader charges (8 atoms, 420 k-points): 82 s on 4 vCPUs (Intel Xeon)."]}}